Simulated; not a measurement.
{"formula": "Dy3Ir4Ge13", "space_group": "Pm-3n", "property": "Mössbauer parameters", "of": {"nucleus": "193Ir"}, "method": {"name": "r²SCAN", "program": "our DFT code", "known_error": "These runs use's own PAW data, which differ from the ground state's."}, "notes": ["Spin–orbit coupling is left out, which can move the gradients at and beside Ir. In our tests it moved some heavy elements' by next to nothing, and Bi's in Bi₂Se₃ by over half.", "The remaining notes are on the crystal's structure and ground state.", "Dy is calculated as trivalent, with its 4f electrons held in the core, so their moment and levels are left out. Its PAW file is pslibrary's, regenerated with an added f projector that was set by agreement with VASP.", "The ground state's values with spin–orbit coupling are our DFT code's without it, plus the changes that VASP finds in r²SCAN, since our DFT code can't add it with our PAW files that hold 4f electrons in the core."], "values": {"sites": {"Ir": {"isomer_shift_mm_per_s": -0.07, "quadrupole_splitting_mm_per_s": 0.89, "Vzz_1e21_V_per_m2": 5.76, "asymmetry": 0, "Vzz_axis": "along ⟨111⟩"}}}, "structure": {"cell": {"a": 8.974}, "sites": [["Dy", "6c", 0.25, 0, 0.5], ["Ir", "8e", 0.25, 0.25, 0.25], ["Ge", "2a", 0, 0, 0], ["Ge", "24k", 0, 0.1444, 0.3063]], "relaxed_in": "r²SCAN", "starting_structure": "a calculated one from the Materials Project"}, "ground_state": {"method": "r²SCAN", "program": "our DFT code", "energy_above_hull_meV_per_atom": 59, "magnetic_order_without_4f_moments": "none"}, "notes_on_the_results": {"notes": ["The parameters are for atoms at rest. Velocities are for the γ ray of 73 keV. The splitting has the sign of eQVzz, for the ground level's tabulated quadrupole moment Q of +751 mb (Stone, IAEA, INDC(NDS)-0833, 2021).", "By Löwdin's projections in our DFT code, Ir's d orbitals hold 8.05 electrons, and dxy + dx²−y² − (dxz + dyz)/2 − dz² is +0.10, with z along the axis of Vzz. These counts move charge from anions to cations, so they compare only between sites with like neighbours, and to about 0.03 electron. A positive imbalance makes Vzz more positive, but uneven p orbitals, which aren't counted, often outweigh it.", "The isomer shift is against Ir metal, from the density at the nucleus by a straight line that is fitted to the measured shifts of 7 sites. So few sites make the known error itself unsure, and five of them are complex ions, which we calculated in salts of our own choice. Any hyperfine field from the 4f moments of Dy is left out."]}, "run_times": {"this_property": ["Our DFT code, r²SCAN single point with electric field gradients (40 atoms, 128 k-points): 3.3 min on 4 vCPUs (Intel Xeon).", "Our DFT code, r²SCAN single point with electric field gradients on a coarser k-mesh as a check (40 atoms, 5×5×5 k-mesh): 84 s on 4 vCPUs (Intel Xeon).", "Our DFT code, r²SCAN single point (40 atoms, 128 k-points): 66 s on 16 vCPUs (Intel Xeon).", "Together these used 36 vCPU-minutes."]}}